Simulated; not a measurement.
{"formula": "Sc6Sn2B", "space_group": "Fm-3m", "property": "Mössbauer parameters", "of": {"nucleus": "119Sn"}, "method": {"name": "r²SCAN", "program": "dft", "known_error": "In our tests its isomer shifts missed 27 measured ones by 0.12 mm/s on average, and its splittings were typically a quarter off, and too large for tin(II)."}, "notes": ["The parameters are for atoms at rest. Velocities are for the γ ray of 23.87 keV.", "The hyperfine field rests on the calculated magnetic order, leaves out its orbital and dipolar parts, and isn't given as a value. At Sb in Pd₂MnSb it was 15% too large (Phys. Rev. C 13, OSTI 7362589).", "The isomer shift is against CaSnO₃ or SnO₂, from the density at the nucleus by a straight line that is fitted to the measured shifts of 27 sites. How well it ranks similar crystals hasn't been tested.", "The values leave out spin–orbit coupling."], "caution": "The crystal's structure or ground state is in some doubt; see the notes after the results.", "structure": {"cell": {"a": 9.167}, "sites": [["Sc", "24e", 0.2493, 0, 0], ["Sn", "8c", 0.25, 0.25, 0.25], ["B", "4a", 0, 0, 0]], "relaxed_in": "r²SCAN", "starting_structure": "a calculated one from the Alexandria database"}, "values": {"sites": {"Sn": {"isomer_shift_mm_per_s": 1.61, "quadrupole_splitting_mm_per_s": 0, "contact_hyperfine_field_T": null}}}, "ground_state": {"method": "r²SCAN", "program": "dft", "energy_above_hull_meV_per_atom": 15, "magnetic_order": "ferromagnetic"}, "notes_on_the_results": {"notes": ["At Sn the calculation gives a contact hyperfine field of −14.3 T, counted as positive along the crystal's net spin moment.", "By Löwdin's projections, Sn's valence shell holds 1.44 s and 3.55 p electrons. These counts move charge from anions to cations, so they compare only between sites with like neighbours, and to about 0.03 electron. In a few test crystals an s electron was worth about +3.6 mm/s of shift, and a p electron −0.4.", "The remaining notes are on the crystal's structure and ground state.", "DFT often gives a metal weak moments that the real one lacks, so this one's may not be real."]}, "run_times": {"this_property": ["r²SCAN single point with electric field gradients, 2 runs (9 atoms, spin-polarised): 14 s (1,024 k-points) and 22 s (13×13×13 k-mesh) on 16 vCPUs (AMD EPYC).", "r²SCAN single point (9 atoms, 8×8×8 k-mesh, spin-polarised): 32 s on 4 vCPUs (AMD EPYC).", "Together these used 12 vCPU-minutes."]}}